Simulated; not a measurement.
{"formula": "C9H10N2O4S", "space_group": "P2_1", "property": "refractive index and optical absorption", "method": {"name": "r²SCAN+rVV10 by independent particles, moved to HSE06's gap, without excitons, local fields, phonons or spin–orbit coupling", "program": "dft", "known_error": "In our tests on three crystals of molecules or rare-gas atoms the refractive index was 6 to 9% too high, partly because their relaxed cells are denser than the measured ones."}, "notes": ["Local fields, which are strong in a molecule or a molecular ion, would lower the index most along its bonds, and can halve the birefringence, though they hardly changed a carbonate's.", "The onsets rest on HSE06's gap, which is too narrow in such crystals, and leave out excitons, which lower a real edge and so take back much of that error, or reverse it. In our two tests, that gap lay 0.3 and 0.4 eV above the measured edge of absorption.", "Coordinates of k are in the reciprocal axes of the conventional cell.", "The remaining notes are on the crystal's structure and ground state.", "In a crystal of molecules, the gap in r²SCAN+rVV10 was typically 35 to 45% narrower than by G₀W₀ in our tests."], "structure": {"cell": {"a": 8.744, "b": 4.709, "c": 11.812, "beta": 91.22}, "sites": [["C", "2a", 0.037, -0.0046, 0.3766], ["C", "2a", 0.1049, 0.6678, 0.6579], ["C", "2a", 0.1627, 0.4903, 0.0475], ["C", "2a", 0.1743, 0.5, 0.8315], ["C", "2a", 0.2214, 0.5832, 0.9475], ["C", "2a", 0.2296, 0.6291, 0.1428], ["C", "2a", 0.2578, 0.5046, 0.6487], ["C", "2a", 0.3381, 0.8236, 0.1133], ["C", "2a", 0.3721, 0.693, 0.5902], ["H", "2a", 0.0749, 0.3291, 0.0523], ["H", "2a", 0.1046, 0.8697, 0.6133], ["H", "2a", 0.1007, 0.3107, 0.8321], ["H", "2a", 0.158, 0.3654, 0.3943], ["H", "2a", 0.197, 0.5894, 0.2291], ["H", "2a", 0.2619, 0.0467, 0.4134], ["H", "2a", 0.2424, 0.3087, 0.6002], ["H", "2a", 0.4088, 0.955, 0.1678], ["H", "2a", 0.4592, 0.8356, 0.7406], ["H", "2a", 0.4643, 0.4894, 0.3822], ["O", "2a", 0.0337, 0.7339, 0.3825], ["O", "2a", 0.0979, 0.7301, 0.7759], ["O", "2a", 0.3038, 0.4472, 0.7625], ["O", "2a", 0.3674, 0.7108, 0.4852], ["N", "2a", 0.1636, 0.1501, 0.3923], ["N", "2a", 0.4669, 0.8443, 0.6556], ["S", "2a", 0.3581, 0.8415, 0.9697]], "relaxed_in": "r²SCAN+rVV10", "starting_structure": "a measured one from the Crystallography Open Database"}, "values": {"refractive_index_at_long_wavelengths": 1.74, "electronic_permittivity": 3.01, "refractive_index_at_589_nm": 1.77, "refractive_index_at_589_nm_by_polarisation": {"at 3° from a": 1.73, "along b": 1.73, "nearly perpendicular to the ab plane": 1.84}, "birefringence_at_long_wavelengths": 0.104, "birefringence_at_589_nm": 0.113, "abbe_number": 31, "onset_of_direct_absorption_at_1_per_μm_eV": 4.83, "onset_above_band_gap_eV": 0.2, "onset_of_direct_absorption_at_10_per_μm_eV": 4.86, "direct_absorption_at_589_nm_per_μm": 0, "efficiency_of_an_ideal_solar_cell_0.5_μm_thick_by_direct_absorption_percent": 0.0}, "ground_state": {"method": "r²SCAN+rVV10", "program": "dft", "energy_above_hull_meV_per_atom": 226, "magnetic_order": "none"}, "notes_on_the_results": {"notes": ["Every transition is moved up by 0.80 eV, which makes the least direct gap 4.83 eV, as in HSE06. The band gap in HSE06 is 4.63 eV, and without phonons nothing is absorbed between the two.", "The transition across r²SCAN+rVV10's least direct gap, at the zone-boundary point k = (0.5, 0, 0), is allowed: its Kane energy 2|p|²/m is 1.22 eV, as a mean over polarisations. That is summed over the 2 transitions within about 0.03 eV of the lowest.", "Some polarisation reaches 1 per μm at 4.83 eV, and at 5.19 eV all of them do, a spread of 0.36 eV. The first polarisation lies along b and the last at 36° from a, 90° apart.", "Up to 12 eV, the mean ε₂, smoothed by 0.1 eV, has peaks of 2.4 at 5.3 eV, 2.5 at 5.7 eV, 3.4 at 7.1 eV and 2.7 at 10.4 eV.", "The remaining notes are on the crystal's structure and ground state.", "Its volume ends 6% smaller than in the measured structure from which it began. The calculation leaves out thermal and zero-point expansion."]}, "run_times": {"this_property": ["HSE06 single point with band energies (52 atoms, 18 k-points, bands at 7 k-points): 42 s on 16 vCPUs (Intel Xeon).", "r²SCAN+rVV10 single point with independent-particle optics (52 atoms, 36 k-points, 18-point k-mesh for the optics, 207 bands, k·p interpolation between the k-points): 51 s on 16 vCPUs (Intel Xeon).", "r²SCAN+rVV10 single point with independent-particle optics (52 atoms, 36 k-points, 1 k-point for the optics, 77 empty bands): 34 s on 16 vCPUs (Intel Xeon).", "Together these used 34 vCPU-minutes."]}}